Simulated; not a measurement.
{"formula": "GaP", "space_group": "P6_3mc", "property": "quasiparticle band gap", "method": {"name": "G₀W₀ from r²SCAN, without phonons or spin–orbit coupling, but for the values that name the coupling", "program": "dft", "known_error": "In our tests on 44 semiconductors without heavy atoms, none an oxide, G₀W₀ from r²SCAN missed the measured band gap by 0.15 eV on average, and was more often too wide."}, "notes": ["For the gap with spin–orbit coupling, each band edge is moved as the coupling moves it in r²SCAN.", "The DFT code gives the quasiparticle levels, and our own scripts extrapolate them in plane waves and k-points and interpolate them onto a denser mesh of k-points."], "structure": {"cell": {"a": 3.844, "c": 6.334}, "sites": [["Ga", "2b", "1/3", "2/3", 0], ["P", "2b", "1/3", "2/3", 0.3739]], "relaxed_in": "r²SCAN", "starting_structure": "a calculated one from the Open Quantum Materials Database"}, "values": {"band_gap_eV": 2.33, "gap_type": "direct, or nearly so", "valence_top_at": "Γ", "conduction_bottom_at": "Γ", "least_direct_gap_eV": 2.33, "numerical_error_eV": 0.05, "quasiparticle_weight_at_valence_top": 0.78, "quasiparticle_weight_at_conduction_bottom": 0.8, "gap_between_the_same_states_in_r²SCAN_eV": 1.73, "gap_between_the_same_states_with_bare_exchange_eV": 7.3, "band_gap_with_spin_orbit_eV": 2.31, "least_direct_gap_with_spin_orbit_eV": 2.31}, "measured": ["Measured on GaP (P63mc): band gap 2.19 eV (nanostructure, film, 10 K, photoluminescence excitation)."], "ground_state": {"method": "r²SCAN", "program": "dft", "energy_above_hull_meV_per_atom": 10, "band_gap_eV": 1.73, "magnetic_order": "none"}, "notes_on_the_results": {"notes": ["Other k-points, in another valley or along a flat band, lie so near an edge in energy that whether the gap is direct is too close to tell. Taken at face value, the conduction band is 0.05 eV higher at M than at Γ.", "On 144 k-points, with the screening and the empty bands cut off at 100 eV, G₀W₀'s gap is an unconverged 2.29 eV. Extrapolating the mesh, from 64 and 144 points, changes that by 0.00 eV. Extrapolating the basis, by runs with harder PAW files and cutoffs of up to 400 eV on a coarser mesh, and by a remainder that is fitted to higher cutoffs in small cells, changes it by +0.04 eV. The numerical error is about ±0.05 eV, mostly from the basis.", "The remaining notes are on the crystal's structure and ground state.", "The crystal lies 10 meV per atom above another structure of this formula, a measured one (COD 9008846) in space group F-43m."]}, "run_times": {"this_property": ["G₀W₀@r²SCAN quasiparticle energies with their ground state, 6 runs (4 atoms): from 7 s (2×2×2 k-mesh, 202 bands, 100 eV screening cutoff) to 58 s (2×2×2 k-mesh, 1,498 bands, 400 eV screening cutoff) on 4 vCPUs (Intel Xeon), summing to 2.4 min.", "r²SCAN single point with band energies (4 atoms, 144 k-points, bands at 23 k-points): 5 s on 4 vCPUs (Intel Xeon 6975P-C).", "r²SCAN+SOC single point with band energies (4 atoms, 144 k-points, with a search for the band edges over many further k-points): 6 s on 4 vCPUs (AMD EPYC 9R45).", "Together these used 10 vCPU-minutes."]}}